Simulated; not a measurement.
{"formula": "Sc5CoIn2", "space_group": "Pbam", "property": "a calculation that gave no result", "of": {"calculation": "magnetocrystalline anisotropy", "settings": {"functional": "r2SCAN", "self-consistent": false}}, "method": {"name": "magnetocrystalline anisotropy, for the crystal as relaxed in r²SCAN", "program": "dft"}, "notes": ["The remaining notes are on the crystal's structure and ground state.", "r²SCAN puts the magnetic metals Cr, Fe and Co too low in energy beside many of their compounds, so one that has been made can seem unstable, most of all where that element is among its competing phases.", "r²SCAN can give a metal moments that are too large, or that the real one lacks, and can choose the wrong order."], "caution": "The crystal's structure or ground state is in some doubt; see the notes after the results.", "structure": {"cell": {"a": 6.208, "b": 11.87, "c": 4.664}, "sites": [["Sc", "2a", 0, 0, 0], ["Sc", "4g", 0.1015, 0.2798, 0], ["Sc", "4h", 0.1704, 0.5946, 0.5], ["Co", "2c", 0, 0.5, 0], ["In", "4h", 0.143, 0.8517, 0.5]], "relaxed_in": "r²SCAN", "starting_structure": "a calculated one from the Alexandria database"}, "ground_state": {"method": "r²SCAN", "program": "dft", "energy_above_hull_meV_per_atom": 69, "magnetic_order": "antiferromagnetic", "kind_of_order_is_decided_in_this_method": false}, "notes_on_the_results": {"notes": ["The anisotropy is not settled, since the spins' response to spin–orbit coupling could not be solved.", "The remaining notes are on the crystal's structure and ground state.", "The magnetic order is undecided, since the lowest states are too close to rank with confidence."]}, "run_times": {"this_calculation": ["r²SCAN single point with force-theorem magnetic anisotropy, stopped by an error, 3 runs (16 atoms, 120 k-points, spin-polarised): 3.6 to 6.6 min each on 16 vCPUs (Intel Xeon), summing to 15 min."]}}